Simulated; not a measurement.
{"formula": "TiSnO4", "space_group": "I4_1md", "property": "point defect", "of": {"defect": "Nd on Sn's site"}, "method": {"name": "HSE06 supercell at one k-point, with the atoms held where r²SCAN left them after a search in PBEsol, and corrected for its size, with the 4f electrons of Nd held in the core, as many as Nd³⁺ has", "program": "VASP 6.6.1, with our DFT code for the band gap and the permittivities, and pydefect 0.10.1 for the correction", "known_error": "This sort of defect wasn't checked systematically, but donors' levels deeper than 0.1 eV were 0.3 eV from measured ones on average, and anion vacancies' 0.5 eV; any level at which the 4f shell of Nd gains or loses an electron is missing, and so is any charge that needs one; it binds localised holes less deeply than our study in r²SCAN, by up to 2 eV in the widest gaps."}, "notes": ["Charges from +1 to −1 were calculated, in a supercell of 96 atoms whose images lie 11.2 Å apart. There, at one mean-value k-point, away from Γ, VASP relaxed eleven defect structures with PBEsol, and then, with r²SCAN, the best at each charge that the defect held. A relaxation stops, often at its first step in the second functional, once it is predicted to gain under 4 meV more in the first or 8 meV in the second, and that gain is counted. One that runs out of steps may have up to 50 meV left. The size correction (after Kumagai and Oba) uses a static permittivity of 26 to 137 by axis.", "VASP then ran HSE06 on three of the defect's structures and on the perfect cell, with the atoms held. Those are the states that were stable in r²SCAN or might become so, and the hybrid hasn't tested any other charge. The valence-band top is the perfect cell's highest level, moved by r²SCAN's step from its k-point to the true top, and the gap of 3.4 eV is HSE06's by our DFT code. These values leave out spin–orbit coupling, which hardly changes the ground state's gap.", "The 4f electrons of Nd are held in the core, so any band edge, level or trapping that they would bring is left out.", "This Nd has no valence electron left to give once the defect's charge is −1, so at +1 the further holes are on the host's atoms. Only the nearest neighbours are listed, so longer bonds may be left out.", "In such a compound of Ti, HSE06's gap may be too wide as well as too narrow, and the levels' depths err with it.", "The remaining notes are on the crystal's structure and ground state.", "The gap in r²SCAN is typically 20 to 30% too narrow, by our tests."], "caution": "Some of these results are doubtful; see the notes after them.", "values": {"host_band_gap_eV": 3.44, "stable_charges": null, "transition_levels": [{"charges": "+1/-1", "above_valence_band_eV": null, "below_conduction_band_eV": null}]}, "structure": {"cell": {"a": 6.618, "c": 6.177}, "sites": [["Ti", "4a", 0, 0, 0], ["Sn", "4a", 0, 0, 0.4978], ["O", "8b", 0, 0.1932, 0.7589], ["O", "8b", 0, 0.1965, 0.2363]], "relaxed_in": "r²SCAN", "starting_structure": "a calculated one from the Alexandria database"}, "ground_state": {"method": "r²SCAN", "program": "our DFT code", "energy_above_hull_meV_per_atom": 49, "magnetic_order": "none"}, "notes_on_the_results": {"notes": ["The study in r²SCAN has these doubts. A hole traps itself beside it by 0.33 eV, and in the perfect crystal by 0.21 eV, so the defect hardly binds it, and the energy and levels at a charge of 0 aren't counted. The hybrid ran only on its structures, so a level beside a charge of 0 isn't settled here either.", "As the Fermi level rises through the gap, the defect's charge seems to go from +1 to −1. (+1/−1) isn't settled: at a charge of 0, the study in r²SCAN, with self-interaction taken out, traps its hole, and the hybrid binds it less than that study does, and by under 0.6 eV if at all, on a structure from that study. Whatever that state's energy, the charges +1 and −1 cross 0.31 eV above the valence-band top and 3.12 eV below the conduction-band bottom, so the acceptor level is at least that deep. The charge of +1 may not be stable at all, since the state at a charge of 0 may lie lower.", "Counting from the valence-band top, the study from r²SCAN's energies, in the same gap, has (+1/0) unsettled at 0.08 eV; (0/−1) at 0.33 eV. That study's energy at a charge of 0 isn't plain r²SCAN's, whose self-interaction tends to spread a carrier. The trapped hole's energy is taken from its orbital, as calculated in the same structure without that carrier. Not all of that study's levels are settled.", "At a charge of −1, it has 6 O at 2.23 to 2.42 Å, where Sn had 6 O at 2.03 to 2.07 Å, and lies 0.4 Å off the site. At a charge of +1, it has 6 O at 2.18 to 2.46 Å, where Sn had 6 O at 2.03 to 2.07 Å, and lies 0.6 Å off the site, and one O atom has moved 1.0 Å off its site, and two O have formed a bond of 1.48 Å.", "At a charge of +1, HSE06 leaves a force of 1.0 eV/Å, net of any in the perfect cell, on an atom, so that state might gain up to some tenths of an eV by relaxing. With self-interaction taken out, the study in r²SCAN traps a hole 0.33 eV from the valence-band top, at a charge of 0. Methods can differ by half an eV or more on such a carrier, even on one structure.", "These further numbers aren't settled. A state at a charge of 0 isn't counted, since a carrier is bound less than in r²SCAN with its self-interaction taken out. If it is counted, then by HSE06's own states, at +1, 0 and −1, the metastable (0/−1) lies 0.26 eV above the valence-band top.", "The remaining notes are on the crystal's structure and ground state.", "Another structure of this formula, one from the Materials Project in space group Cmmm, lies 24 meV per atom below the crystal."]}, "run_times": {"this_property": ["Our DFT code, r²SCAN single point (12 atoms, 4×4×4 k-mesh): 8 s on 4 vCPUs (AMD EPYC).", "Our DFT code, HSE06 single point (12 atoms, 4×4×4 k-mesh): 14 s on 16 vCPUs (AMD EPYC).", "Our DFT code, r²SCAN single point with band energies (12 atoms, 5×5×5 k-mesh, bands at 4 k-points): 9 s on 4 vCPUs (AMD EPYC).", "Our DFT code, r²SCAN DFPT Γ-point phonons, permittivity and Born charges with their ground state (12 atoms, 5×5×5 k-mesh, further k-points of its own for the field's response): 26 s on 16 vCPUs (AMD EPYC).", "Our DFT code, r²SCAN DFPT Γ-point phonons with their ground state (12 atoms, 8×8×8 k-mesh): 53 s on 16 vCPUs (AMD EPYC).", "pydefect, finite-size charge corrections, 25 runs: 2 to 8 s each on 4 vCPUs, summing to 67 s.", "Its runs, timed or not, include those on the perfect crystal, and the semilocal search for the defect's structures."]}}